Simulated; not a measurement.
{"formula": "AgAlI4", "space_group": "I-4", "property": "band gap", "method": {"name": "HSE06, without phonons or spin–orbit coupling, but for the values that name the coupling", "program": "dft"}, "notes": ["The change that spin–orbit coupling makes to the gap is from HSE06 made self-consistent with it.", "Coordinates of k are in the reciprocal axes of the conventional cell."], "structure": {"cell": {"a": 6.29, "c": 11.651}, "sites": [["Ag", "2a", 0, 0, 0], ["Al", "2c", 0, 0.5, 0.25], ["I", "8g", 0.2199, 0.2424, 0.3711]], "relaxed_in": "r²SCAN+rVV10", "starting_structure": "a calculated one, made by putting other elements into a structure from the Materials Project or the Crystallography Open Database and relaxing it with the learned potential PET-OMat"}, "values": {"band_gap_eV": 4.11, "gap_type": "direct", "valence_top_at": "Γ", "conduction_bottom_at": "Γ", "least_direct_gap_eV": 4.11, "band_gap_with_spin_orbit_eV": 3.78, "least_direct_gap_with_spin_orbit_eV": 3.78}, "ground_state": {"method": "r²SCAN+rVV10", "program": "dft", "energy_above_hull_meV_per_atom": 0, "band_gap_eV": 3.52, "band_gap_with_spin_orbit_eV": 3.26, "magnetic_order": "none"}, "notes_on_the_results": {"notes": ["The valence bands are as high at the zone-boundary point k = (0.5, 0.5, 0), to within 0.01 eV."], "on_the_method": {"known_error": "In our tests on ten ionic halides to which it gave 4 to 6 eV, HSE06 was 1.1 to 2.6 eV narrower than the measured band gap."}}, "run_times": {"this_property": ["HSE06 single point with band energies (6 atoms, 3×3×3 k-mesh, bands at 5 k-points): 16 s on 16 vCPUs (Intel Xeon).", "HSE06 single point (6 atoms, 16 k-points): 7 s on 16 vCPUs (AMD EPYC).", "HSE06+SOC single point (6 atoms, 16 k-points): 37 s on 16 vCPUs (Intel Xeon).", "Together these used 16 vCPU-minutes."]}}